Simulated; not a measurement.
{"formula": "Yb4Mg3H14", "space_group": "P-62m", "property": "dielectric response", "method": {"name": "r²SCAN perturbation theory, at 0 K", "program": "dft"}, "notes": ["In our tests on crystals that have gaps under 1.5 eV and no Pb or Bi, the electronic permittivity was up to 40% off.", "The indices and the reflectance, at normal incidence, hold well below the gap and above the vibrations, and the polarisability is by Clausius and Mossotti's relation. A single permittivity is a mean over directions, and the single index and the reflectance follow from the mean electronic permittivity. The principal indices are listed lowest first, and the birefringence is their spread.", "Tensors have x along a and y in the plane of a and b, and a Born tensor is that of the atom at its site's listed position, with a row for each direction of the field. An element's sites are numbered in the structure's order.", "The listed frequencies are harmonic, at Γ and transverse, with each degenerate set given once, and a negative one is imaginary. Stability away from Γ wasn't calculated.", "The values leave out spin–orbit coupling.", "The remaining notes are on the crystal's structure and ground state.", "r²SCAN binds trivalent Yb too weakly, by about 0.6 eV for each Yb atom beyond its usual error, and divalent YbCl₂ by 0.4, in our tests against measurement.", "r²SCAN puts ytterbium's filled 4f states too high, so the real gap may be much wider than r²SCAN's.", "With spin–orbit coupling a gap in r²SCAN is usually too narrow, so it needn't be nearer the real one than the gap without."], "caution": "Some of these results are doubtful; see the notes after them.", "values": {"static_permittivity": null, "electronic_permittivity": 8.76, "ionic_permittivity": null, "refractive_index": 2.96, "principal_refractive_indices": [2.945, 2.945, 2.987], "birefringence": 0.042, "reflectance_below_the_gap": 0.245, "electronic_polarisability_Å3_per_formula_unit": 37.4, "static_permittivity_tensor": null, "electronic_permittivity_tensor": [[8.67, 0, 0], [0, 8.67, 0], [0, 0, 8.92]], "born_charges_e": [{"site": "Yb1", "mean": 1.83, "tensor": [[2.05, -0.11, 0], [0.11, 2.05, 0], [0, 0, 1.38]]}, {"site": "Yb2", "mean": 1.43, "tensor": [[1.36, 0, 0], [0, 1.36, 0], [0, 0, 1.56]]}, {"site": "Mg", "mean": 1.96, "tensor": [[2.27, 0, 0], [0, 1.73, 0], [0, 0, 1.9]]}, {"site": "H1", "mean": -1.02, "tensor": [[-1.05, -0.04, 0], [0.04, -1.05, 0], [0, 0, -0.95]]}, {"site": "H2", "mean": -0.83, "tensor": [[-1.0, 0, 0], [0, -0.85, 0], [0, 0, -0.65]]}, {"site": "H3", "mean": -0.91, "tensor": [[-0.96, 0, 0], [0, -0.82, 0], [0, 0, -0.96]]}, {"site": "H4", "mean": -0.86, "tensor": [[-0.95, 0, 0.17], [0, -0.81, 0], [0.01, 0, -0.81]]}], "infrared_active_frequencies_cm-1": [83, 99, 111, 161, 185, 249, 422, 626, 761, 815, 820, 900, 965, 1003, 1037, 1046, 1144, 1159, 1544, 1568], "permittivity_that_each_adds": null, "other_optical_frequencies_cm-1": [-119, 92, 127, 133, 175, 230, 354, 578, 699, 793, 817, 831, 860, 940, 982, 1011, 1085, 1116, 1178, 1213], "highest_polar_longitudinal_frequency_cm-1": 1576}, "structure": {"cell": {"a": 6.115, "c": 6.712}, "sites": [["Yb", "2c", "1/3", "2/3", 0], ["Yb", "2e", 0, 0, 0.2339], ["Mg", "3g", 0.4383, 0, 0.5], ["H", "2d", "1/3", "2/3", 0.5], ["H", "3f", 0.7367, 0, 0], ["H", "3g", 0.7739, 0, 0.5], ["H", "6i", 0.382, 0, 0.2163]], "relaxed_in": "r²SCAN", "starting_structure": "a calculated one from the Materials Project"}, "ground_state": {"method": "r²SCAN", "program": "dft", "energy_above_hull_meV_per_atom": 14, "magnetic_order": "none"}, "notes_on_the_results": {"notes": ["The least direct gap is only 0.75 eV in r²SCAN, whose gaps are usually too narrow, so the electronic permittivity and the figures that grow with it may be too large. In our tests r²SCAN's ε∞ was 7% above measurement in GaAs, but 29% in Cu₂O, whose band edge has d states.", "The static permittivity is too unsure to count as a result. A vibration at Γ is imaginary, at 119i cm⁻¹, so in r²SCAN the crystal would distort, unless zero-point motion or heat holds it. The ions' response holds only at a minimum. Moving the atoms along the vibration at 119i cm⁻¹ would lower the space group to P321. As calculated, the static permittivity would be 15.4 in the plane of a and b and 16.6 along c, with a mean of 15.8.", "The lowest optical vibration's kinetic energy is 66% H and 34% Yb, and the highest one's 98% H.", "By site, the lowest vibration's kinetic energy is 53% H1, 34% Yb1 and 13% H4."], "on_the_method": {"known_error": "In our tests against measurements, in r²SCAN, electronic permittivities over 5, in transition metals' compounds, were typically 16% too high (12 crystals)."}}, "run_times": {"this_property": ["r²SCAN DFPT Γ-point phonons, permittivity and Born charges with their ground state (21 atoms, 6×6×6 k-mesh, 6×6×6 k-mesh for the field's response in a reduced basis): 17 min on 16 vCPUs (AMD EPYC)."]}}